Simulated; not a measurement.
{"formula": "Nb2IrSi2", "space_group": "P4/mbm", "property": "electric field gradients and quadrupole couplings", "method": {"name": "r²SCAN", "program": "dft", "known_error": "These runs use's own PAW data, which differ from the ground state's."}, "notes": ["The gradients are for atoms at rest. Vzz is the tensor's principal value of largest size. A coupling is the size of eQVzz/h, for the isotope's tabulated quadrupole moment Q (Stone, IAEA, INDC(NDS)-0833, 2021).", "Spin–orbit coupling is left out, which can move the gradients at and beside Ir. In our tests it moved some heavy elements' by next to nothing, and Bi's in Bi₂Se₃ by over half."], "caution": "Some of these results are doubtful; see the notes after them.", "structure": {"cell": {"a": 6.108, "c": 4.048}, "sites": [["Nb", "4g", 0.1653, 0.6653, 0], ["Ir", "2b", 0, 0, 0.5], ["Si", "4h", 0.3648, 0.8648, 0.5]], "relaxed_in": "r²SCAN", "starting_structure": "a calculated one from the Alexandria database"}, "values": {"sites": {"Nb": {"Vzz_1e21_V_per_m2": -5.34, "asymmetry": 0.61, "isotope": "93Nb", "quadrupole_coupling_size_MHz": 41.3, "highest_NQR_line_MHz": 6.67}, "Ir": {"Vzz_1e21_V_per_m2": -0.02}, "Si": {"Vzz_1e21_V_per_m2": 2.03, "asymmetry": 0.36}}}, "ground_state": {"method": "r²SCAN", "program": "dft", "energy_above_hull_meV_per_atom": 96, "magnetic_order": "none"}, "notes_on_the_results": {"notes": ["By Löwdin's projections in the DFT code, Ir's d orbitals hold 8.03 electrons, and dxy + dx²−y² − (dxz + dyz)/2 − dz² is −0.18, with z along the axis of Vzz. These counts move charge from anions to cations, so they compare only between sites with like neighbours, and to about 0.03 electron. A positive imbalance makes Vzz more positive, but uneven p orbitals, which aren't counted, often outweigh it.", "The gradient at Ir is less sure than the known error says.", "At Nb and Si, a coarser mesh of k-points may change the gradient by up to a quarter, or by 0.04 × 10²¹ V/m² where it is small.", "At Ir the asymmetry comes out as 0.00, with Vzz along c, and 191Ir's coupling and highest NQR line as 0.455 and 0.227 MHz. Only Vzz is given as a value, and it shows only that the gradient is near zero, since in a metal so small a one may be mostly the k-mesh's noise."]}, "run_times": {"this_property": ["r²SCAN single point with electric field gradients (10 atoms, 2,560 k-points): 50 s on 4 vCPUs (AMD EPYC).", "r²SCAN single point with electric field gradients on a coarser k-mesh as a check (10 atoms, 1,296 k-points): 58 s on 4 vCPUs (Intel Xeon).", "r²SCAN single point (10 atoms, 588 k-points): 29 s on 4 vCPUs (Intel Xeon).", "Together these used 9.1 vCPU-minutes."]}}